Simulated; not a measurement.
{"material": "amorphous Hf₀.₆Mg₀.₄O₁.₆ on Si", "family": "amorphous insulators on silicon, germanium and other cubic channels", "design": {"channel": "Si", "host": "Hf", "guest": "Mg", "share": 0.4, "nitrogen": 0}, "what": "one periodic stack of amorphous Hf₀.₆Mg₀.₄O₁.₆ and Si(001), with two interfaces", "formula": "Hf27Mg18O88Si88", "method": "A stack is periodic, with two abrupt interfaces on Si(001), and has no native oxide, interlayer, hydrogen or fixed charge. The insulator has just enough extra anions to take the electrons of the faces' cut bonds. The insulator was melted and quenched between the faces by the learned potential PET-MAD, with every mass set to 25 u, under restraints that keep the channel whole, its back bonds free of anions, the anions apart and the film unpolarised. Then r²SCAN relaxed it for up to about eight steps at one k-point, with the channel's inner planes held, and lined up the two sides by the potentials at their atoms. The insulator's edges are medians over 6 cells of the glass alone, which PET-MAD quenched and r²SCAN relaxed. They are from PBE0 with 1/ε∞ of exact exchange, in one snapshot of PET-MAD's zero-point and 300 K vibrations. The channel's edges are HSE06's at r²SCAN's lattice, with the valence edge raised as spin–orbit coupling raises r²SCAN's. The code is our DFT code, but for the channel's lattice and spin–orbit shift and the glass's ε∞, which are VASP's.", "check_against_measurements": {"summary": "This method failed its check, against internal photoemission from one group on 12 channels and photoemission from seven groups on silicon. Between channels, a change in the insulator's conduction edge over the channel's valence edge was 0.68 eV off (root mean square), where 0.5 was allowed and predicting no change gives 0.70. A change of insulator was 0.69 eV off for electrons, against 0.64, and 0.87 for holes, against 0.92. Without silica, both were about twice as far off as predicting no change. Against internal photoemission, the conduction edges of insulators other than silica lay 0.5 eV too low on silicon, on average, and 0.5 eV too high on germanium. Barriers for holes were 0.7 eV too high on average, and Al₂O₃'s and HfO₂'s on silicon 0.9 to 2.3 eV too high. Nine of the alloy channels weren't compared, SiGe among them. The channel's gap, which the barrier for electrons subtracts, is unchecked, as are the density, the permittivity and the bonds.", "properties": {}}, "caveats": ["The potential feels no long-range field, and it sets where the ions near the interface end up, and so the interface's dipole. Melting eight pairs again in r²SCAN moved their mean barriers by up to 0.7 eV, and the standard errors leave that out.", "A stack has a gap if r²SCAN gives it over 0.3 eV at its one k-point. The others are averaged in, and the mean is unsound if they are the majority.", "By our own rule, a cell is partly crystallised if its cations' strongest Bragg peak is over half a perfect crystal's. Glassy ones have 0.15 to 0.4 of it, and some lie between.", "The hybrid's gaps of these glasses can miss those of real films by about 2 eV either way. Silica's is 9.9 eV against a measured 8.9 (Afanas'ev and Stesmans, 2000)."], "against_photoemission": "This very pair wasn't compared. In the check's HfO₂ on Si, the insulator's conduction edge over the channel's valence edge is 0.65 eV below the median of 3 series of measurements (whose values span 0.1 eV), and the barrier for holes is 1.12 eV above the median of 6 series of measurements (whose values span 0.6 eV). In the check's Hf₀.₇Si₀.₃O₂ on Si, the insulator's conduction edge over the channel's valence edge is 0.37 eV below the median of 2 series of measurements (whose values span 0.5 eV), and the barrier for holes is 1.20 eV above the median of 2 series of measurements (whose values span 0.6 eV). In the check's Hf₀.₉Si₀.₁O₂ on Si, the insulator's conduction edge over the channel's valence edge is 0.25 eV below one group's measured value, and the barrier for holes is 0.63 eV above one group's measured value. This design may miss by another amount.", "this_stack": {"electron_barrier_ev": 1.422, "hole_barrier_ev": 3.702, "r2scan_gap_at_one_k_point_ev": 1.266}, "mean_of_all_stacks": {"electron_barrier_ev": 1.627, "hole_barrier_ev": 3.495, "percent_with_a_gap": 100.0}, "partly_crystallised": false, "strongest_bragg_peak_of_the_cations": 0.311, "mean_atom_of_the_channel_faces": {"bonds_to_insulator_anions": 2.0, "bonds_to_insulator_cations": 0.062, "bonds_along_the_face": 0.0, "share_with_under_four_bonds": 0.0}, "largest_force_left_ev_angstrom": 0.243, "quench_ps": 14.1, "structure_from_learned_potential": {"lattice_angstrom": [[10.88, 0.0, 0.0], [0.0, 10.88, 0.0], [0.0, 0.0, 30.037]], "sites_fractional": [["Si", 0.9708, 0.9765, 0.4532], ["Si", 0.2583, 0.2626, 0.4547], ["Si", 0.0121, 0.5017, 0.4548], ["Si", 0.2202, 0.7145, 0.4572], ["Si", 0.5135, 0.0116, 0.4459], ["Si", 0.7278, 0.2122, 0.4513], ["Si", 0.4675, 0.4696, 0.461], ["Si", 0.7734, 0.7614, 0.4561], ["Si", 0.1238, 0.3706, 0.4069], ["Si", 0.3683, 0.1261, 0.407], ["Si", 0.1216, 0.8675, 0.4118], ["Si", 0.37, 0.615, 0.4118], ["Si", 0.6183, 0.37, 0.413], ["Si", 0.8673, 0.1117, 0.4043], ["Si", 0.6288, 0.8651, 0.4077], ["Si", 0.8741, 0.6177, 0.41], ["Si", 0.996, 0.2459, 0.3626], ["Si", 0.2452, 0.9945, 0.364], ["Si", 0.9976, 0.7461, 0.3636], ["Si", 0.2479, 0.4982, 0.3623], ["Si", 0.4979, 0.2504, 0.3629], ["Si", 0.744, 0.9912, 0.3598], ["Si", 0.495, 0.7432, 0.3646], ["Si", 0.7449, 0.4949, 0.3651], ["Si", 0.125, 0.125, 0.3169], ["Si", 0.375, 0.375, 0.3169], ["Si", 0.125, 0.625, 0.3169], ["Si", 0.375, 0.875, 0.3169], ["Si", 0.625, 0.125, 0.3169], ["Si", 0.875, 0.375, 0.3169], ["Si", 0.625, 0.625, 0.3169], ["Si", 0.875, 0.875, 0.3169], ["Si", 0.0, 0.0, 0.2717], ["Si", 0.25, 0.25, 0.2717], ["Si", 0.0, 0.5, 0.2717], ["Si", 0.25, 0.75, 0.2717], ["Si", 0.5, 0.0, 0.2717], ["Si", 0.75, 0.25, 0.2717], ["Si", 0.5, 0.5, 0.2717], ["Si", 0.75, 0.75, 0.2717], ["Si", 0.125, 0.375, 0.2264], ["Si", 0.375, 0.125, 0.2264], ["Si", 0.125, 0.875, 0.2264], ["Si", 0.375, 0.625, 0.2264], ["Si", 0.625, 0.375, 0.2264], ["Si", 0.875, 0.125, 0.2264], ["Si", 0.625, 0.875, 0.2264], ["Si", 0.875, 0.625, 0.2264], ["Si", 0.0, 0.25, 0.1811], ["Si", 0.25, 0.0, 0.1811], ["Si", 0.0, 0.75, 0.1811], ["Si", 0.25, 0.5, 0.1811], ["Si", 0.5, 0.25, 0.1811], ["Si", 0.75, 0.0, 0.1811], ["Si", 0.5, 0.75, 0.1811], ["Si", 0.75, 0.5, 0.1811], ["Si", 0.125, 0.125, 0.1358], ["Si", 0.375, 0.375, 0.1358], ["Si", 0.125, 0.625, 0.1358], ["Si", 0.375, 0.875, 0.1358], ["Si", 0.625, 0.125, 0.1358], ["Si", 0.875, 0.375, 0.1358], ["Si", 0.625, 0.625, 0.1358], ["Si", 0.875, 0.875, 0.1358], ["Si", 0.0043, 0.9998, 0.0895], ["Si", 0.2528, 0.247, 0.091], ["Si", 0.0027, 0.4984, 0.0897], ["Si", 0.2538, 0.7483, 0.0886], ["Si", 0.5047, 0.9976, 0.0886], ["Si", 0.7541, 0.2479, 0.0882], ["Si", 0.5038, 0.5001, 0.0898], ["Si", 0.7486, 0.7524, 0.0908], ["Si", 0.1289, 0.3703, 0.0451], ["Si", 0.3831, 0.1281, 0.0449], ["Si", 0.1365, 0.88, 0.0431], ["Si", 0.3865, 0.6293, 0.0425], ["Si", 0.6331, 0.379, 0.0435], ["Si", 0.8854, 0.1266, 0.0418], ["Si", 0.6312, 0.8749, 0.0413], ["Si", 0.8804, 0.6329, 0.0471], ["Si", 0.0398, 0.2224, 0.9949], ["Si", 0.2545, 0.0162, 0.9966], ["Si", 0.9806, 0.7814, 0.0023], ["Si", 0.2723, 0.4821, 0.0038], ["Si", 0.4807, 0.2801, 0.0], ["Si", 0.7753, 0.987, 0.9973], ["Si", 0.5375, 0.7244, 0.9934], ["Si", 0.7497, 0.5217, 0.0006], ["O", 0.68, 0.2488, 0.7664], ["O", 0.7285, 0.0455, 0.9526], ["Hf", 0.5861, 0.7023, 0.8862], ["O", 0.4714, 0.9698, 0.5769], ["Hf", 0.3497, 0.0311, 0.6227], ["Hf", 0.8146, 0.438, 0.8916], ["O", 0.415, 0.5275, 0.7785], ["O", 0.0214, 0.2624, 0.9431], ["O", 0.2246, 0.4625, 0.5558], ["O", 0.7439, 0.5116, 0.5743], ["Hf", 0.8862, 0.16, 0.6181], ["Hf", 0.1406, 0.8575, 0.7133], ["O", 0.7726, 0.0406, 0.6592], ["Hf", 0.4816, 0.3307, 0.8901], ["Mg", 0.0164, 0.4394, 0.7805], ["O", 0.2137, 0.6517, 0.8692], ["Hf", 0.3456, 0.547, 0.8408], ["Mg", 0.8994, 0.8277, 0.9079], ["O", 0.5227, 0.2419, 0.9502], ["Hf", 0.1013, 0.0177, 0.8268], ["O", 0.2898, 0.3729, 0.8747], ["Mg", 0.0913, 0.0574, 0.5537], ["Mg", 0.6284, 0.6147, 0.5391], ["O", 0.7249, 0.833, 0.8813], ["Mg", 0.8521, 0.8311, 0.5499], ["Mg", 0.336, 0.028, 0.8913], ["O", 0.5706, 0.352, 0.6929], ["O", 0.6202, 0.1103, 0.4705], ["O", 0.7898, 0.8143, 0.7064], ["Hf", 0.4021, 0.3085, 0.6573], ["Hf", 0.158, 0.3394, 0.5947], ["O", 0.7854, 0.2716, 0.6701], ["O", 0.0189, 0.2263, 0.5681], ["O", 0.505, 0.3228, 0.8201], ["O", 0.3805, 0.075, 0.8048], ["O", 0.8092, 0.2511, 0.4937], ["O", 0.5609, 0.7031, 0.6728], ["Mg", 0.3882, 0.5506, 0.5772], ["Hf", 0.409, 0.8829, 0.8014], ["O", 0.2035, 0.5331, 0.9598], ["O", 0.5019, 0.7844, 0.751], ["O", 0.7253, 0.5829, 0.8708], ["Hf", 0.6809, 0.4012, 0.6276], ["O", 0.4861, 0.5208, 0.8851], ["Hf", 0.6431, 0.1585, 0.6919], ["O", 0.5817, 0.9487, 0.8137], ["O", 0.3125, 0.1352, 0.6789], ["O", 0.494, 0.9292, 0.6574], ["O", 0.2538, 0.9072, 0.8406], ["O", 0.1432, 0.1157, 0.9886], ["O", 0.952, 0.6052, 0.7815], ["O", 0.0428, 0.7512, 0.6639], ["O", 0.8249, 0.4755, 0.9571], ["O", 0.0177, 0.2391, 0.6564], ["O", 0.5097, 0.7111, 0.5751], ["Mg", 0.3607, 0.8716, 0.5364], ["Mg", 0.1324, 0.8233, 0.6041], ["Hf", 0.5996, 0.8402, 0.6076], ["O", 0.2588, 0.429, 0.6486], ["Mg", 0.1388, 0.623, 0.5423], ["O", 0.7452, 0.7648, 0.792], ["Mg", 0.8799, 0.6102, 0.6072], ["O", 0.532, 0.1734, 0.6407], ["Hf", 0.4102, 0.7958, 0.6925], ["O", 0.0193, 0.7311, 0.9529], ["O", 0.3748, 0.3825, 0.9855], ["O", 0.0177, 0.9769, 0.6941], ["O", 0.1486, 0.1015, 0.7658], ["O", 0.4984, 0.4294, 0.6138], ["O", 0.1776, 0.5241, 0.7999], ["Hf", 0.0924, 0.5997, 0.9145], ["O", 0.4606, 0.9512, 0.4907], ["O", 0.8834, 0.0537, 0.7783], ["Hf", 0.8816, 0.8828, 0.6576], ["O", 0.8753, 0.8684, 0.4721], ["O", 0.1843, 0.1132, 0.8775], ["O", 0.7841, 0.7707, 0.6149], ["O", 0.0257, 0.4779, 0.6239], ["O", 0.3672, 0.3596, 0.4684], ["Hf", 0.5587, 0.1368, 0.8102], ["O", 0.6762, 0.3223, 0.8927], ["Mg", 0.5865, 0.0294, 0.5319], ["O", 0.2601, 0.6721, 0.7064], ["Mg", 0.6536, 0.1433, 0.9108], ["O", 0.0125, 0.2194, 0.8366], ["O", 0.516, 0.1098, 0.7385], ["O", 0.7299, 0.1152, 0.8433], ["Mg", 0.8187, 0.3836, 0.5367], ["O", 0.1125, 0.6087, 0.4721], ["O", 0.0899, 0.841, 0.778], ["Hf", 0.1555, 0.5886, 0.6561], ["O", 0.3176, 0.9753, 0.9516], ["O", 0.2384, 0.6662, 0.6039], ["O", 0.3137, 0.9165, 0.7402], ["O", 0.6717, 0.5369, 0.7584], ["O", 0.9505, 0.9378, 0.8551], ["O", 0.1803, 0.2154, 0.4962], ["Hf", 0.3225, 0.1357, 0.744], ["O", 0.0152, 0.4484, 0.8886], ["Hf", 0.8428, 0.2262, 0.8027], ["Mg", 0.0, 0.2386, 0.4998], ["O", 0.4507, 0.7271, 0.8411], ["O", 0.7664, 0.273, 0.5867], ["O", 0.5034, 0.5212, 0.5096], ["O", 0.7392, 0.7122, 0.5051], ["Mg", 0.7917, 0.5875, 0.8082], ["O", 0.2277, 0.9589, 0.5742], ["O", 0.3577, 0.3254, 0.7314], ["O", 0.2979, 0.2181, 0.6025], ["O", 0.9594, 0.9879, 0.6001], ["Hf", 0.9413, 0.3913, 0.6841], ["O", 0.7029, 0.9321, 0.5621], ["O", 0.9411, 0.297, 0.7462], ["O", 0.8064, 0.5072, 0.6611], ["O", 0.2572, 0.8867, 0.6574], ["O", 0.9746, 0.6918, 0.8697], ["O", 0.4906, 0.1393, 0.8765], ["Hf", 0.7768, 0.9242, 0.8237], ["O", 0.8483, 0.4065, 0.8237], ["O", 0.2596, 0.7465, 0.5081], ["O", 0.6447, 0.6194, 0.9823], ["O", 0.0865, 0.4796, 0.7129], ["O", 0.0026, 0.0497, 0.4982], ["O", 0.9675, 0.4312, 0.5], ["Hf", 0.545, 0.4022, 0.7593], ["Mg", 0.9982, 0.1238, 0.7298], ["Hf", 0.6642, 0.7097, 0.7321], ["O", 0.5064, 0.7594, 0.9418], ["Hf", 0.1175, 0.2826, 0.8866], ["O", 0.8769, 0.8791, 0.9798], ["Mg", 0.2626, 0.4939, 0.7419], ["Hf", 0.0766, 0.6882, 0.8153], ["O", 0.9994, 0.7211, 0.5681]]}, "structure_after_r2scan": {"lattice_angstrom": [[10.88, 0.0, 0.0], [0.0, 10.88, 0.0], [0.0, 0.0, 30.037]], "sites_fractional": [["Si", 0.9732, 0.9798, 0.4539], ["Si", 0.2596, 0.2686, 0.4525], ["Si", 0.01, 0.5075, 0.4537], ["Si", 0.2211, 0.717, 0.4571], ["Si", 0.512, 0.013, 0.4466], ["Si", 0.726, 0.215, 0.4497], ["Si", 0.4651, 0.475, 0.4605], ["Si", 0.7731, 0.7664, 0.4557], ["Si", 0.1226, 0.3754, 0.4063], ["Si", 0.3684, 0.1271, 0.4071], ["Si", 0.1226, 0.8705, 0.4123], ["Si", 0.3691, 0.6183, 0.4115], ["Si", 0.6183, 0.3751, 0.4134], ["Si", 0.8682, 0.1135, 0.4044], ["Si", 0.6277, 0.8682, 0.4081], ["Si", 0.8729, 0.6225, 0.4095], ["Si", 0.9969, 0.2468, 0.3624], ["Si", 0.2459, 0.9956, 0.3637], ["Si", 0.9994, 0.7484, 0.3635], ["Si", 0.249, 0.4999, 0.3617], ["Si", 0.4988, 0.2517, 0.3631], ["Si", 0.7447, 0.992, 0.3598], ["Si", 0.4961, 0.7446, 0.3642], ["Si", 0.7457, 0.4969, 0.3646], ["Si", 0.125, 0.125, 0.3169], ["Si", 0.375, 0.375, 0.3169], ["Si", 0.125, 0.625, 0.3169], ["Si", 0.375, 0.875, 0.3169], ["Si", 0.625, 0.125, 0.3169], ["Si", 0.875, 0.375, 0.3169], ["Si", 0.625, 0.625, 0.3169], ["Si", 0.875, 0.875, 0.3169], ["Si", 0.0, 0.0, 0.2717], ["Si", 0.25, 0.25, 0.2717], ["Si", 0.0, 0.5, 0.2717], ["Si", 0.25, 0.75, 0.2717], ["Si", 0.5, 0.0, 0.2717], ["Si", 0.75, 0.25, 0.2717], ["Si", 0.5, 0.5, 0.2717], ["Si", 0.75, 0.75, 0.2717], ["Si", 0.125, 0.375, 0.2264], ["Si", 0.375, 0.125, 0.2264], ["Si", 0.125, 0.875, 0.2264], ["Si", 0.375, 0.625, 0.2264], ["Si", 0.625, 0.375, 0.2264], ["Si", 0.875, 0.125, 0.2264], ["Si", 0.625, 0.875, 0.2264], ["Si", 0.875, 0.625, 0.2264], ["Si", 0.0, 0.25, 0.1811], ["Si", 0.25, 0.0, 0.1811], ["Si", 0.0, 0.75, 0.1811], ["Si", 0.25, 0.5, 0.1811], ["Si", 0.5, 0.25, 0.1811], ["Si", 0.75, 0.0, 0.1811], ["Si", 0.5, 0.75, 0.1811], ["Si", 0.75, 0.5, 0.1811], ["Si", 0.125, 0.125, 0.1358], ["Si", 0.375, 0.375, 0.1358], ["Si", 0.125, 0.625, 0.1358], ["Si", 0.375, 0.875, 0.1358], ["Si", 0.625, 0.125, 0.1358], ["Si", 0.875, 0.375, 0.1358], ["Si", 0.625, 0.625, 0.1358], ["Si", 0.875, 0.875, 0.1358], ["Si", 0.002, 0.0018, 0.0898], ["Si", 0.2509, 0.2494, 0.0911], ["Si", 0.0003, 0.5009, 0.09], ["Si", 0.2509, 0.7503, 0.089], ["Si", 0.5019, 0.0006, 0.089], ["Si", 0.7516, 0.2499, 0.0888], ["Si", 0.5008, 0.5029, 0.0902], ["Si", 0.7467, 0.7543, 0.0907], ["Si", 0.1257, 0.3738, 0.0455], ["Si", 0.3805, 0.1311, 0.0447], ["Si", 0.132, 0.881, 0.0434], ["Si", 0.3822, 0.6326, 0.0427], ["Si", 0.6285, 0.3805, 0.0443], ["Si", 0.8818, 0.1298, 0.0425], ["Si", 0.6277, 0.8793, 0.0417], ["Si", 0.8778, 0.6342, 0.0467], ["Si", 0.0362, 0.2256, 0.997], ["Si", 0.2488, 0.0191, 0.9982], ["Si", 0.9745, 0.786, 0.0023], ["Si", 0.2666, 0.4874, 0.0042], ["Si", 0.475, 0.2862, 0.0005], ["Si", 0.7697, 0.9933, 0.998], ["Si", 0.5328, 0.7298, 0.9951], ["Si", 0.7421, 0.5246, 0.002], ["O", 0.6679, 0.2859, 0.7779], ["O", 0.7224, 0.0552, 0.9536], ["Hf", 0.5765, 0.7169, 0.8861], ["O", 0.4777, 0.9939, 0.5797], ["Hf", 0.3391, 0.048, 0.6184], ["Hf", 0.8048, 0.4535, 0.8914], ["O", 0.4058, 0.5456, 0.7777], ["O", 0.0158, 0.2677, 0.9453], ["O", 0.2074, 0.4637, 0.5543], ["O", 0.7304, 0.5083, 0.573], ["Hf", 0.8818, 0.1537, 0.6135], ["Hf", 0.1381, 0.8715, 0.7118], ["O", 0.7545, 0.0205, 0.6483], ["Hf", 0.4702, 0.3458, 0.8914], ["Mg", 0.0046, 0.4593, 0.7768], ["O", 0.2076, 0.665, 0.8677], ["Hf", 0.3382, 0.5573, 0.8401], ["Mg", 0.8936, 0.8368, 0.9069], ["O", 0.5207, 0.2524, 0.9506], ["Hf", 0.0983, 0.0371, 0.828], ["O", 0.2762, 0.3905, 0.8772], ["Mg", 0.1474, 0.0963, 0.5412], ["Mg", 0.6213, 0.6254, 0.5401], ["O", 0.7181, 0.848, 0.8814], ["Mg", 0.8529, 0.838, 0.5471], ["Mg", 0.3294, 0.0374, 0.8935], ["O", 0.5508, 0.4014, 0.6922], ["O", 0.6174, 0.1155, 0.4691], ["O", 0.7882, 0.8205, 0.7065], ["Hf", 0.3976, 0.3357, 0.6614], ["Hf", 0.1357, 0.346, 0.595], ["O", 0.7658, 0.2509, 0.6705], ["O", 0.0046, 0.2354, 0.5646], ["O", 0.4767, 0.3421, 0.8219], ["O", 0.3765, 0.0953, 0.801], ["O", 0.8051, 0.252, 0.493], ["O", 0.5586, 0.7333, 0.6706], ["Mg", 0.3768, 0.529, 0.5667], ["Hf", 0.4044, 0.9017, 0.8004], ["O", 0.1966, 0.5432, 0.961], ["O", 0.4932, 0.8019, 0.7498], ["O", 0.7164, 0.5987, 0.8711], ["Hf", 0.6626, 0.3906, 0.6263], ["O", 0.4771, 0.5365, 0.8854], ["Hf", 0.6219, 0.1245, 0.6805], ["O", 0.5745, 0.9704, 0.8122], ["O", 0.3197, 0.1598, 0.6749], ["O", 0.5052, 0.9676, 0.6619], ["O", 0.2529, 0.9289, 0.8407], ["O", 0.1383, 0.1185, 0.9895], ["O", 0.9426, 0.6263, 0.7794], ["O", 0.0412, 0.763, 0.6632], ["O", 0.8117, 0.478, 0.9573], ["O", 0.0056, 0.2478, 0.6517], ["O", 0.5135, 0.7461, 0.5717], ["Mg", 0.3795, 0.8583, 0.5393], ["Mg", 0.1173, 0.8417, 0.5978], ["Hf", 0.6094, 0.8637, 0.6081], ["O", 0.246, 0.435, 0.6468], ["Mg", 0.1324, 0.6309, 0.5416], ["O", 0.7324, 0.7835, 0.7922], ["Mg", 0.8653, 0.6071, 0.604], ["O", 0.532, 0.2151, 0.6354], ["Hf", 0.4078, 0.8188, 0.6907], ["O", 0.0142, 0.7392, 0.9523], ["O", 0.3678, 0.387, 0.9847], ["O", 0.0077, 0.9865, 0.6951], ["O", 0.1414, 0.1182, 0.7656], ["O", 0.4836, 0.4389, 0.6094], ["O", 0.1665, 0.5392, 0.7985], ["Hf", 0.09, 0.6101, 0.9141], ["O", 0.4634, 0.9555, 0.4928], ["O", 0.8659, 0.0694, 0.7784], ["Hf", 0.883, 0.8785, 0.6562], ["O", 0.8754, 0.8729, 0.4727], ["O", 0.1817, 0.1285, 0.8792], ["O", 0.7804, 0.7711, 0.6132], ["O", 0.0134, 0.4897, 0.6228], ["O", 0.3675, 0.3628, 0.4697], ["Hf", 0.5502, 0.1608, 0.812], ["O", 0.6657, 0.3378, 0.89], ["Mg", 0.5891, 0.0429, 0.5314], ["O", 0.2582, 0.6885, 0.7032], ["Mg", 0.6466, 0.1564, 0.912], ["O", 0.0038, 0.2252, 0.839], ["O", 0.5183, 0.1425, 0.7364], ["O", 0.7234, 0.1287, 0.8456], ["Mg", 0.8142, 0.3829, 0.5366], ["O", 0.1106, 0.6137, 0.4717], ["O", 0.0947, 0.8518, 0.7764], ["Hf", 0.1483, 0.6014, 0.6534], ["O", 0.3104, 0.9781, 0.9527], ["O", 0.2256, 0.6764, 0.6012], ["O", 0.3102, 0.9393, 0.7378], ["O", 0.6645, 0.5552, 0.76], ["O", 0.9489, 0.9473, 0.8538], ["O", 0.1797, 0.2214, 0.4943], ["Hf", 0.3154, 0.1514, 0.7416], ["O", 0.0067, 0.4588, 0.8923], ["Hf", 0.8338, 0.2438, 0.8046], ["Mg", 0.9919, 0.2417, 0.4964], ["O", 0.445, 0.7462, 0.8406], ["O", 0.7568, 0.2677, 0.5851], ["O", 0.4924, 0.5298, 0.5103], ["O", 0.7362, 0.7154, 0.5044], ["Mg", 0.7858, 0.6066, 0.8089], ["O", 0.2351, 0.9598, 0.5695], ["O", 0.3425, 0.3413, 0.7317], ["O", 0.2562, 0.2036, 0.5925], ["O", 0.9621, 0.9824, 0.6023], ["Hf", 0.929, 0.3927, 0.6827], ["O", 0.7099, 0.9462, 0.5598], ["O", 0.9297, 0.3074, 0.7458], ["O", 0.7914, 0.4958, 0.659], ["O", 0.2581, 0.9069, 0.6555], ["O", 0.9659, 0.6987, 0.8694], ["O", 0.481, 0.1528, 0.8771], ["Hf", 0.7679, 0.9424, 0.8244], ["O", 0.8525, 0.4249, 0.8244], ["O", 0.2657, 0.7446, 0.5079], ["O", 0.6376, 0.6231, 0.9847], ["O", 0.072, 0.4904, 0.7107], ["O", 0.0124, 0.0521, 0.4985], ["O", 0.9606, 0.4363, 0.4981], ["Hf", 0.5386, 0.4199, 0.7595], ["Mg", 0.9836, 0.13, 0.7322], ["Hf", 0.6568, 0.7256, 0.7329], ["O", 0.5036, 0.7682, 0.9434], ["Hf", 0.1078, 0.2947, 0.8887], ["O", 0.8706, 0.8846, 0.9807], ["Mg", 0.2527, 0.5116, 0.7414], ["Hf", 0.0679, 0.7024, 0.8148], ["O", 0.9913, 0.7255, 0.566]]}, "definitions": "The barrier for holes is the channel's valence edge less the insulator's, and that for electrons is the insulator's conduction edge less the channel's. By our own rule, the glass's valence edge passes over one filled level for every 20 anions, which in oxides usually puts it 0.2 to 0.7 eV under the highest, and with nitrogen can put it further. Its conduction edge passes over up to as many empty levels that are spread over fewer than ten atoms.", "run_times": ["r²SCAN and HSE06 on the channel's crystal in our DFT code (8 atoms): 26 s on 16 vCPUs (Intel Xeon).", "melt, quench and vibrations of the glass with PET-MAD, 6 runs (104 atoms): 1,534 to 2,556 s each on 4 vCPUs (AMD EPYC).", "r²SCAN relaxation of the glass in our DFT code, 6 runs (104 atoms): 89 to 651 s each on 16 vCPUs (AMD EPYC, Intel Xeon).", "levels of the glass in our DFT code, once with HSE06 and twice with dielectric-dependent PBE0, 6 runs (104 atoms): 507 to 1,567 s each on 16 vCPUs (AMD EPYC, Intel Xeon).", "melt and quench of the insulator on the channel with PET-MAD, 10 runs (221 atoms): 489 to 1,217 s each on 16 vCPUs (AMD EPYC, Intel Xeon).", "r²SCAN relaxation of the stack in our DFT code, 10 runs (221 atoms): 156 to 453 s each on 16 vCPUs (AMD EPYC, Intel Xeon)."]}